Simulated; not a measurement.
{"formula": "C4H4CdN6S4", "space_group": "C2/c", "property": "Bader charges", "method": {"name": "r²SCAN+rVV10, with Bader's analysis of the density", "program": "our DFT code", "known_error": "In our tests on over 100 crystals, our DFT code's and VASP's mean charges of an element differed by 0.01 e in the median, and by about 0.3 e at most, in perchlorates, where our DFT code's match a calculation with all the electrons."}, "notes": ["Sites are numbered by element in the order of the structure's list, and are given only where an element's atoms differ by 0.05 e or more.", "A Bader charge is not an oxidation state: in a salt it's usually smaller, and in an alloy it also counts how the atoms share the space.", "Our own script averages the atoms' charges, and gives any maximum of the density on a bond between two like atoms of a non-metal or metalloid to those atoms.", "The remaining notes are on the crystal's structure and ground state.", "The gap in r²SCAN+rVV10 is typically 20 to 30% too narrow, by our tests."], "structure": {"cell": {"a": 12.344, "b": 10.803, "c": 7.709, "beta": 93.05}, "sites": [["Cd", "4e", 0, 0.0816, 0.25], ["C", "8f", 0.1115, 0.3789, 0.6273], ["C", "8f", 0.1241, 0.1576, 0.58], ["N", "8f", 0.0543, 0.3411, 0.4874], ["N", "8f", 0.0631, 0.2169, 0.4632], ["N", "8f", 0.117, 0.4964, 0.6786], ["H", "8f", 0.0611, 0.4417, 0.1274], ["H", "8f", 0.1635, 0.4811, 0.2856], ["S", "8f", 0.1497, -0.001, 0.0668], ["S", "8f", 0.1789, 0.2578, 0.7397]], "relaxed_in": "r²SCAN+rVV10", "starting_structure": "a measured one from the Crystallography Open Database"}, "values": {"mean_charges_e": {"Cd": 1.09, "C": 0.68, "N": -0.97, "H": 0.49, "S": 0.02}, "charges_of_unlike_sites_e": {"C1": 1.08, "C2": 0.28, "N1": -0.78, "N2": -0.83, "N3": -1.32, "S1": -0.21, "S2": 0.25}, "mean_basin_volumes_Å3": {"Cd": 18.3, "C": 7.6, "N": 14.4, "H": 2.9, "S": 26.8}}, "ground_state": {"method": "r²SCAN+rVV10", "program": "our DFT code", "energy_above_hull_meV_per_atom": 215, "magnetic_order": "none"}, "run_times": {"this_property": ["Our DFT code, r²SCAN+rVV10 single point with Bader charges (38 atoms, 80 k-points): 26 s on 16 vCPUs (AMD EPYC)."]}}